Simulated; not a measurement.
{"defect": "interstitial C", "place": "5.7 Å into the amorphous InGaZn₄O₇ from interface 2, amorphous InGaZn₄O₇ over amorphous Al₂O₃", "stack": "amorphous Al₂O₃ on amorphous InGaZn₄O₇", "series": ["interstitial C in a stack of amorphous Al₂O₃ on amorphous InGaZn₄O₇, by its depth at interface 2, amorphous InGaZn₄O₇ over amorphous Al₂O₃"], "model": "The clean cell has 273 atoms and is 11.0 × 11.0 Å in the plane. It repeats 14 Å of amorphous InGaZn₄O₇ and 11 Å of amorphous Al₂O₃, with no vacuum. The periodic stack has 14 Å of amorphous InGaZn₄O₇ and 11 Å of amorphous Al₂O₃, with two abrupt interfaces and no hydrogen. Both glasses were melted and quenched together, with walls to keep their cations from mixing, on the learned potential NEP89, and then annealed on the learned potential PET-MAD, while a restraint kept the layers from polarising along the normal. This one was chosen from 10 that r²SCAN relaxed, by their energies, gaps, built-in fields and odd coordinations. r²SCAN aged it by keeping whichever of 490 local disturbances lowered it, and relaxed its atoms and its period at a fixed area. The disorder of so small a cell leaves a built-in field of about 0.6 V/nm in the amorphous Al₂O₃, in r²SCAN. It is one model of many possible local structures.", "method": "Plane-wave PAW DFT in our DFT code, with waves that fade out about a cutoff of 510 eV and end at 561, the one k-point (¼, ¼, ¼) and 0.01 eV of Gaussian smearing. The meta-GGA r²SCAN and the screened hybrid HSE06 each relaxed all the atoms, at a fixed lattice. The learned potential PET-MAD, which knows no charge, relaxed 171 starts near this site and proposed 32 forms. Rough neutral single points, and then the relaxed states' orbitals, suggested which charges could be stable with the Fermi level between about -0.2 and 2.7 eV on HSE06's scale below. No charge past ±4 was tried, nor past ±2 in a cell that differs from the clean one only by an O atom or an added H. r²SCAN relaxed the likeliest forms, and some that were built by rule, with the charge +4, +3 or +2. In each charge that it held, it also relaxed any new form among the lowest two that another learned potential found from those forms and 32 or more distortions. That search had two rounds, whose starts and forms are counted together, repeats included. The second had more and other distortions, and handed up to twice as many forms to r²SCAN. In the end, in the model of the images, one Gaussian and its dipole were replaced, unless that gave a lower energy, by three Gaussian charges of either sign, at the defect's centre and 4 Å above and below it, which add up to its own and are fitted to the far atoms' potential. The forms were then ranked again. HSE06 relaxed the lowest of them and further starts, with the charge +4, +3 or +2. Each charge's lowest state was then solved again, in every functional, with a free spin and a search for lower electronic states. A charge counts only if it stays at the defect. Its periodic images are removed by this study's own solution of Komsa and Pasquarello's model, with a Gaussian charge and a fitted dipole between layers of calculated permittivity, lined up at the far atoms. As a check, HSE06 relaxed each state again in a cell of twice the area, without that search. A layer's band edges are calculated apart, in the same functional on a k-mesh, and lined up by the potential at its inner atoms. They are the bulk material's, and lack a thin layer's confinement, though a monolayer's are those of the lone sheet. A crystal's have r²SCAN's shift from spin–orbit coupling, which nothing else has, and a glass's lie in the tails of its bands. No energy has vibrations or temperature.", "known_errors": "Against 10 measured levels of dangling bonds at Si and SiC under SiO₂, HSE06 was 0.58 eV off on average (28% of the gap). That failed our check, as it did no better between like cases than predicting no change. On Si its +1/0 levels were on average 0.31 eV too low (28%), and its 0/−1 levels 0.13 eV too high (12%). On SiC those of a C adatom over a second-layer C, which may not be the measured centre, were 2.01 eV too high (62%). Against 46 measured levels of main-group defects in bulk crystals, placed in the middle of such stacks' channels, HSE06 gave a value for 43, and was 0.13 eV off on average (7% of the gap). That missed our marks, but beat predicting no change between like cases. Against 24 measured levels of transition metals placed likewise, HSE06 was 0.18 eV off on average (13% of the gap). That passed our check. Against 9 measured levels in insulators, which are less surely assigned, HSE06 gave a value for 7, and was 0.54 eV off on average (8% of the insulator's calculated gap), mostly too low. That missed our marks, but beat predicting no change between like cases. Against 36 measured valence offsets at insulators, HSE06 was 0.73 eV off on average (36% of their size), mostly too low. That missed our marks, but beat predicting no change between like cases. HSE06's isotropic hyperfine couplings were a median of 22% from 9 measured ones. That missed our marks, but beat predicting no change between like cases. A 4×4 k-mesh moved r²SCAN's formation energies of seven defects by up to 0.03 eV (about 1%) in a stack on Si that is 12 Å wide, and a Si vacancy's by 0.18 eV (about 5%) in one of 11 Å. The search for forms had one round unless the method says two, and it can miss a lower one, above all in a glass. After one round, a harder search put some charge over 0.1 eV lower in r²SCAN in 18 of 70 random defects, by 0.55 eV on average (19% of those formation energies) and up to 1.3. After two, a third round did so in 8 of 50 others, by 0.47 eV on average (23% of those formation energies) and up to 1.0. A state with fewer than two unpaired electrons had our DFT code's light search for lower electronic states, and its standard one lowered none of 180 such states. In 139 defects, VASP's r²SCAN levels on the same structures differed by 0.02 eV on average (0.8% of the first layer's HSE06 gap).", "notes": ["In HSE06 these atoms have left their sites in the clean stack, by up to 1.9 Å: in charge +4 and +3, Zn51. The energies and levels of such a charge include that rearrangement.", "In charge +3 the atoms ended in different forms in HSE06 and r²SCAN, so part of their difference is one of structure.", "In HSE06's charge +4 and +3 the stack has rebonded well beyond the defect, and an atom over 5 Å away has moved by over 1 Å. Its energy and levels include that rearrangement.", "In HSE06's charge +4 and +3 the atoms that have moved or rebonded reach nearly or right across the cell, so that form may need its own periodic images. A cell of twice the area gave no check of it.", "In HSE06 the far atoms' potential fits the model of charge +4 poorly, so its correction is less sure.", "A level within about 1 eV of an edge of amorphous InGaZn₄O₇ may be that of a carrier which the glass traps by itself, beside the defect.", "In charge +4 it lies 6.7 Å into the amorphous InGaZn₄O₇ from interface 1, amorphous InGaZn₄O₇ under amorphous Al₂O₃.", "In charge +3 it lies 6.7 Å into the amorphous InGaZn₄O₇ from interface 1, amorphous InGaZn₄O₇ under amorphous Al₂O₃.", "At a level outside the gap of amorphous InGaZn₄O₇, one of the two charges would in time give its carrier to those bands. It stays at the defect here, since this thin cell's gap is wider or its own atoms hold it."], "conventions": "Edges, levels and orbitals count from each functional's own valence edge of amorphous InGaZn₄O₇, where that layer comes nearest to the defect. A formation energy has the Fermi level there, and exchanges atoms with graphite. A solid element has its r²SCAN structure, a dense k-mesh, and no spin unless it's Cr, Mn, Fe, Co or Ni. Atoms keep their numbers in the clean stack. The near atoms' places count from the defect's centre, with z across the layers. Each is at its periodic image nearest that, so a bond may cross the cell's edge. An IAO charge is an atom's charge in our DFT code's intrinsic atomic orbitals. A distortion includes any shift of whole layers against each other, which so small a cell can exaggerate.", "band_edges_eV": {"HSE06": {"amorphous InGaZn₄O₇": {"valence": 0.0, "conduction": 2.47}, "amorphous Al₂O₃": {"valence": -0.26, "conduction": 5.18}}, "HISS": {"amorphous InGaZn₄O₇": {"valence": 0.0, "conduction": 3.4}, "amorphous Al₂O₃": {"valence": -0.36, "conduction": 6.15}}, "TASK": {"amorphous InGaZn₄O₇": {"valence": 0.0, "conduction": 2.25}, "amorphous Al₂O₃": {"valence": -0.44, "conduction": 5.67}}, "r²SCAN": {"amorphous InGaZn₄O₇": {"valence": 0.0, "conduction": 1.32}, "amorphous Al₂O₃": {"valence": -0.29, "conduction": 4.09}}}, "lowest held charges as the Fermi level rises through the gap of amorphous InGaZn₄O₇": {"HSE06": ["+4", "+2"], "HISS": ["+4", "+2"], "TASK": ["+4", "+2"], "r²SCAN": ["+4"]}, "charge_transition_levels": [{"charges": "+4/+3", "eV": {"HSE06": 3.67, "HISS": 4.17, "TASK": 2.73, "r²SCAN": 2.55}, "against amorphous InGaZn₄O₇": {"over the conduction edge": ["HSE06", "HISS", "TASK", "r²SCAN"]}, "in_HSE06": {"both_charges_can_be_the_lowest": false, "mass_weighted_distortion_angstrom_root_u": 27.4, "note": "The two charges differ in their bonds, so the distortion and any relaxation energy include that rebonding, which may have a barrier.", "from the edges of amorphous InGaZn₄O₇, eV": {"over_valence": 3.67, "under_conduction": -1.2}, "from the edges of amorphous Al₂O₃, eV": {"over_valence": 3.93, "under_conduction": 1.51}}}, {"charges": "+4/+2", "eV": {"HSE06": 2.28, "HISS": 2.7, "TASK": 1.62, "r²SCAN": 1.38}, "against amorphous InGaZn₄O₇": {"in the gap": ["HSE06", "HISS", "TASK"], "over the conduction edge": ["r²SCAN"]}, "in_HSE06": {"both_charges_can_be_the_lowest": true, "mass_weighted_distortion_angstrom_root_u": 33.6, "note": "The two charges differ in their bonds, so the distortion and any relaxation energy include that rebonding, which may have a barrier.", "from the edges of amorphous InGaZn₄O₇, eV": {"over_valence": 2.28, "under_conduction": 0.19}, "from the edges of amorphous Al₂O₃, eV": {"over_valence": 2.54, "under_conduction": 2.9}}}, {"charges": "+3/+2", "eV": {"HSE06": 0.89, "HISS": 1.23, "TASK": 0.5, "r²SCAN": 0.21}, "against amorphous InGaZn₄O₇": {"in the gap": ["HSE06", "HISS", "TASK", "r²SCAN"]}, "in_HSE06": {"both_charges_can_be_the_lowest": false, "mass_weighted_distortion_angstrom_root_u": 31.5, "note": "The two charges differ in their bonds, so the distortion and any relaxation energy include that rebonding, which may have a barrier.", "from the edges of amorphous InGaZn₄O₇, eV": {"over_valence": 0.89, "under_conduction": 1.58}, "from the edges of amorphous Al₂O₃, eV": {"over_valence": 1.15, "under_conduction": 4.29}}}], "U = E(q+1) + E(q−1) − 2E(q), in eV, by q": {"+3": {"HSE06": -2.78, "HISS": -2.94, "TASK": -2.23, "r²SCAN": -2.34}}, "charge_states": [{"charge": "+4", "formation_energy_eV": {"HSE06": -6.8, "HISS": -8.82, "r²SCAN": -2.99}, "in_HSE06": {"net_spin_moment_mu_B": 0, "atoms": [{"atom": "C274", "bonds_angstrom": {"O76": 1.26, "O112": 1.265, "O86": 1.326}, "bond_angles_degrees": [118.3, 119.4, 122.1], "iao_charge": 0.7}, {"atom": "Ga11", "bonds_angstrom": {"O85": 1.799, "O108": 1.895, "O200": 1.899, "O90": 1.915}, "bond_angles_degrees": [87.8, 98.7, 102.3, 114.9, 121.9, 124.1], "iao_charge": 1.03, "iao_charge_in_the_clean_stack": 1.01}, {"atom": "O131", "bonds_angstrom": {"Zn36": 1.889, "In13": 2.0, "In21": 2.111}, "bond_angles_degrees": [107.9, 110.3, 133.7], "iao_charge": -0.99, "iao_charge_in_the_clean_stack": -0.94}, {"atom": "In13", "bonds_angstrom": {"O131": 2.0, "O92": 2.058, "O271": 2.077, "O98": 2.096}, "bond_angles_degrees": [78.4, 97.4, 105.5, 111.0, 130.5, 134.0], "iao_charge": 1.07, "iao_charge_in_the_clean_stack": 1.06}, {"atom": "O76", "bonds_angstrom": {"C274": 1.26, "Zn49": 2.106}, "bond_angles_degrees": [133.2], "iao_charge": -0.67, "iao_charge_in_the_clean_stack": -1.26}, {"atom": "O86", "bonds_angstrom": {"C274": 1.326, "Zn51": 2.04, "Zn36": 2.24, "In16": 2.428}, "bond_angles_degrees": [86.3, 103.5, 105.4, 115.7, 117.0, 127.3], "iao_charge": -0.73, "iao_charge_in_the_clean_stack": -1.11}, {"atom": "O112", "bonds_angstrom": {"C274": 1.265, "Zn46": 2.123, "Zn64": 2.299}, "bond_angles_degrees": [105.4, 109.5, 144.5], "iao_charge": -0.69, "iao_charge_in_the_clean_stack": -1.27}, {"atom": "In19", "bonds_angstrom": {"O69": 2.125, "O113": 2.151, "O97": 2.153, "O212": 2.182, "O120": 2.253}, "iao_charge": 1.19, "iao_charge_in_the_clean_stack": 1.16}], "new_bonds_angstrom": {"In13–O92": 2.06, "In15–O203": 2.28, "In16–O71": 2.31, "In20–O113": 2.45, "Zn23–O197": 2.08, "Zn30–O271": 2.02, "Zn37–O72": 2.28, "Zn39–O107": 2.16, "Zn47–O139": 2.03, "Zn51–O106": 1.99, "Zn54–O111": 2.03, "Zn54–O138": 1.96, "Zn65–O98": 2.16, "Zn66–O241": 2.1, "O76–C274": 1.26, "O86–C274": 1.33, "O112–C274": 1.27}, "broken_bonds_angstrom": {"Ga11–O131": 3.37, "In13–O76": 2.76, "In13–O86": 3.31, "In13–O112": 3.39, "In19–O271": 3.01, "In20–O139": 2.97, "Zn23–O111": 2.68, "Zn23–O138": 2.66, "Zn30–O76": 3.07, "Zn32–O271": 2.85, "Zn39–O89": 3.13, "Zn41–O98": 3.23, "Zn42–O92": 2.93, "Zn47–O108": 2.67, "Zn51–O112": 2.88, "Zn54–O85": 3.41, "Zn54–O106": 2.87, "Zn65–O76": 3.75, "Zn66–O110": 3.31, "Al149–O257": 2.5, "Al168–O222": 2.79}, "largest_move_of_a_host_atom_angstrom": {"within 5 Å": 1.37, "beyond": 1.22}, "included_correction_for_periodic_images_eV": 1.38, "near_atoms_angstrom": {"O271": [0.01, -0.39, -0.97], "O76": [0.11, 0.07, 1.63], "In13": [1.99, -0.17, -0.38], "In16": [-1.51, 1.16, -0.87], "C274": [0.49, 1.27, 1.66], "O86": [-0.06, 2.13, 0.81], "Zn30": [-0.61, -2.2, -0.32], "O97": [0.0, 2.1, -2.22], "Zn36": [1.21, 2.84, -0.89], "O71": [-2.9, 1.12, 0.97], "O131": [2.68, 1.65, -0.85], "O112": [1.43, 1.66, 2.41], "O83": [-2.75, -0.15, -1.95], "Zn49": [-0.56, -1.27, 3.11], "O98": [3.08, -0.76, 1.31], "O92": [2.65, -2.03, -0.95], "O72": [-0.66, -2.8, -2.24], "Zn32": [1.27, -2.53, -2.39], "Ga7": [-1.86, -1.51, -2.85], "In19": [0.8, 0.71, -3.66], "Zn46": [2.44, -0.11, 3.01], "O69": [1.88, -1.12, -3.61], "O212": [-0.92, -0.56, -4.12], "Zn51": [-0.39, 3.83, 1.9], "O85": [1.69, 4.49, -0.15], "O120": [2.9, 1.53, -3.73], "In21": [4.21, 2.34, -2.13], "Zn64": [2.6, 3.49, 3.15], "Ga11": [3.42, 4.74, 0.29], "O113": [0.74, 1.54, -5.64], "O200": [4.04, -4.48, 0.1], "O108": [4.85, 3.72, -0.42], "O90": [3.99, 4.81, 2.12]}}, "higher_forms_without_the_electronic_search": {"HSE06": [{"eV_higher": 0.08, "net_spin_moment_mu_B": 0, "new_bonds_angstrom": {"Ga2–O125": 1.91, "In14–O249": 2.31, "Zn40–O136": 2.02, "Zn42–O224": 2.07, "Zn43–O223": 2.1, "Zn43–O235": 2.25, "Zn46–O88": 2.29, "Zn50–O117": 2.26, "Zn51–O121": 2.04, "Zn51–O143": 2.02, "Zn53–O255": 2.0, "Zn54–O138": 2.02, "Zn56–O83": 2.14, "Zn56–O110": 2.0, "Zn57–O103": 1.87, "Zn65–O98": 2.1, "O86–C274": 1.28, "O106–C274": 1.26, "O119–C274": 1.28}, "broken_bonds_angstrom": {"Ga2–O119": 2.86, "Ga6–O110": 2.9, "Ga9–O104": 2.58, "In12–O108": 2.87, "Zn32–O271": 2.49, "Zn36–O86": 2.31, "Zn40–O106": 3.31, "Zn42–O125": 2.61, "Zn43–O89": 3.62, "Zn43–O117": 2.98, "Zn45–O249": 2.39, "Zn51–O86": 3.24, "Zn51–O103": 3.45, "Zn53–O119": 3.89, "Zn54–O106": 3.21, "Zn56–O121": 3.8, "Zn56–O125": 2.31, "Zn57–O105": 3.85, "Zn57–O106": 2.31, "Zn65–O136": 3.47, "O78–Al146": 3.56, "Al144–O255": 2.8}}], "r²SCAN": [{"eV_higher": 0.03, "net_spin_moment_mu_B": 0, "new_bonds_angstrom": {"Ga2–O125": 1.91, "In14–O81": 2.47, "Zn30–O271": 2.23, "Zn40–O136": 1.95, "Zn43–O223": 2.07, "Zn43–O235": 2.24, "Zn50–O117": 2.25, "Zn51–O121": 2.05, "Zn51–O143": 2.05, "Zn53–O255": 2.1, "Zn56–O83": 2.2, "Zn56–O110": 2.01, "Zn65–O98": 2.14, "O86–C274": 1.29, "O106–C274": 1.29, "O119–C274": 1.27}, "broken_bonds_angstrom": {"Ga2–O119": 2.83, "Ga6–O110": 2.67, "Ga11–O131": 2.96, "In13–O86": 2.61, "In19–O271": 2.69, "Zn32–O271": 2.6, "Zn40–O106": 3.09, "Zn42–O125": 2.91, "Zn43–O89": 3.67, "Zn43–O117": 3.01, "Zn50–O99": 2.3, "Zn51–O86": 3.22, "Zn51–O103": 3.37, "Zn53–O119": 4.05, "Zn54–O106": 2.98, "Zn56–O121": 3.84, "Zn64–O90": 2.61, "Zn65–O136": 3.27}}, {"eV_higher": 0.17, "net_spin_moment_mu_B": 0, "new_bonds_angstrom": {"Ga2–O125": 1.92, "In14–O249": 2.32, "Zn40–O136": 2.02, "Zn43–O223": 2.08, "Zn43–O235": 2.26, "Zn50–O117": 2.24, "Zn51–O121": 2.04, "Zn51–O143": 2.02, "Zn53–O255": 2.01, "Zn54–O138": 2.02, "Zn56–O83": 2.14, "Zn56–O110": 2.0, "Zn57–O103": 1.87, "Zn65–O98": 2.11, "O86–C274": 1.29, "O106–C274": 1.27, "O119–C274": 1.29}, "broken_bonds_angstrom": {"Ga2–O119": 2.86, "Ga6–O110": 2.86, "Ga9–O104": 2.54, "In12–O108": 2.79, "Zn40–O106": 3.28, "Zn42–O125": 2.59, "Zn43–O89": 3.64, "Zn43–O117": 3.02, "Zn51–O86": 3.22, "Zn51–O103": 3.45, "Zn53–O119": 3.86, "Zn54–O106": 3.18, "Zn56–O121": 3.81, "Zn57–O105": 3.82, "Zn57–O106": 2.33, "Zn65–O136": 3.48, "O78–Al146": 3.51, "Al144–O255": 2.78}}, {"eV_higher": 0.76, "net_spin_moment_mu_B": 0, "new_bonds_angstrom": {"Zn40–O136": 1.98, "Zn43–O223": 2.07, "Zn43–O235": 2.23, "Zn50–O117": 2.23, "Zn51–O143": 2.07, "Zn53–O255": 2.07, "Zn56–O83": 2.24, "Zn57–O253": 2.11, "Zn65–O98": 2.15, "O86–C274": 1.27, "O106–C274": 1.27, "O119–C274": 1.32}, "broken_bonds_angstrom": {"Ga11–O131": 2.72, "In13–O86": 2.77, "In15–O143": 2.6, "Zn32–O271": 2.62, "Zn40–O106": 3.16, "Zn43–O89": 3.63, "Zn43–O117": 3.02, "Zn50–O99": 2.31, "Zn51–O86": 3.23, "Zn53–O119": 4.03, "Zn54–O106": 2.94, "Zn56–O121": 3.31, "Zn57–O119": 2.55, "Zn65–O136": 3.31}}, {"eV_higher": 1.51, "net_spin_moment_mu_B": 0, "new_bonds_angstrom": {"In13–O92": 2.16, "In14–O81": 2.44, "Zn30–O271": 2.01, "Zn39–O107": 2.22, "Zn46–O76": 2.07, "Zn47–O139": 1.99, "Zn51–O91": 1.98, "Zn51–O106": 1.93, "Zn57–O249": 2.0, "Zn57–O253": 1.9, "O86–C274": 1.17, "O112–C274": 1.16}, "broken_bonds_angstrom": {"Ga11–O131": 3.16, "In13–O86": 3.36, "In13–O112": 3.3, "In16–O86": 2.66, "In19–O271": 3.02, "In20–O139": 2.96, "Zn30–O76": 2.38, "Zn32–O271": 2.91, "Zn36–O86": 2.55, "Zn39–O89": 2.79, "Zn42–O92": 2.79, "Zn46–O112": 2.46, "Zn47–O108": 2.77, "Zn51–O86": 2.8, "Zn51–O112": 3.54, "Zn57–O106": 2.99, "Zn57–O119": 3.7, "Zn64–O112": 2.54}}, {"eV_higher": 1.8, "net_spin_moment_mu_B": 0, "new_bonds_angstrom": {"Ga7–O130": 1.93, "In13–O92": 2.4, "In14–O81": 2.43, "In16–O212": 2.4, "In20–O113": 2.47, "Zn29–O241": 1.91, "Zn30–O271": 1.98, "Zn39–O139": 2.26, "Zn40–O136": 1.97, "Zn43–O223": 2.11, "Zn43–O235": 2.12, "Zn50–O117": 2.27, "O71–C274": 1.34, "O86–C274": 1.25, "O106–C274": 1.29, "O127–Al178": 2.07}, "broken_bonds_angstrom": {"Ga11–O131": 3.28, "In12–O108": 2.86, "In13–O86": 3.07, "In20–O139": 2.75, "Zn29–O130": 2.68, "Zn30–O136": 2.97, "Zn33–O85": 3.02, "Zn39–O241": 3.59, "Zn40–O106": 3.78, "Zn42–O92": 2.87, "Zn43–O89": 3.62, "Zn43–O117": 2.95, "Zn51–O86": 3.0, "Zn54–O106": 3.09, "Zn56–O71": 2.59, "Zn64–O112": 2.61}}, {"eV_higher": 2.28, "net_spin_moment_mu_B": 0, "new_bonds_angstrom": {"Ga7–O130": 1.91, "In13–O92": 2.42, "In16–O212": 2.2, "In20–O113": 2.38, "Zn29–O241": 1.91, "Zn39–O139": 2.2, "Zn43–O223": 2.03, "Zn43–O235": 2.18, "Zn50–O117": 2.05, "Zn53–O255": 2.21, "O71–C274": 1.33, "O86–C274": 1.26, "O99–C274": 1.29, "O127–Al178": 2.05}, "broken_bonds_angstrom": {"Ga7–O212": 2.65, "Ga11–O131": 3.14, "In13–O86": 3.37, "In16–O99": 3.21, "In20–O139": 2.79, "Zn29–O130": 2.65, "Zn33–O72": 2.59, "Zn36–O86": 2.96, "Zn39–O241": 3.54, "Zn42–O92": 2.5, "Zn43–O89": 3.66, "Zn43–O117": 3.07, "Zn50–O99": 3.54, "Zn51–O86": 2.8, "Zn53–O119": 3.31, "Zn64–O112": 2.34}}, {"eV_higher": 2.78, "net_spin_moment_mu_B": 0, "new_bonds_angstrom": {"In14–O81": 2.46, "Zn35–O89": 2.11, "Zn39–O107": 2.27, "Zn40–O136": 2.01, "Zn43–O223": 2.04, "Zn43–O235": 2.24, "Zn50–O117": 2.06, "Zn54–O138": 1.98, "Zn65–O98": 2.09, "O86–C274": 1.16, "O106–C274": 1.15}, "broken_bonds_angstrom": {"Ga11–O131": 3.02, "In13–O86": 3.22, "In16–O86": 2.51, "In20–O139": 2.72, "Zn32–O271": 2.68, "Zn35–O106": 2.66, "Zn36–O86": 2.46, "Zn39–O89": 2.85, "Zn40–O106": 2.74, "Zn42–O92": 2.51, "Zn43–O89": 3.76, "Zn43–O117": 3.09, "Zn50–O99": 2.78, "Zn51–O86": 2.57, "Zn54–O106": 3.04, "Zn57–O106": 2.3, "Zn64–O112": 2.31, "Zn65–O136": 3.31}}]}}, {"charge": "+3", "formation_energy_eV": {"HSE06": -3.13, "HISS": -4.64, "r²SCAN": -0.43}, "in_HSE06": {"net_spin_moment_mu_B": 1, "atoms": [{"atom": "C274", "bonds_angstrom": {"O112": 1.224, "O86": 1.252}, "bond_angles_degrees": [130.1], "iao_charge": 0.47}, {"atom": "Ga11", "bonds_angstrom": {"O85": 1.802, "O108": 1.886, "O90": 1.889, "O200": 1.891}, "bond_angles_degrees": [89.6, 97.2, 98.3, 106.2, 115.6, 138.3], "iao_charge": 1.0, "iao_charge_in_the_clean_stack": 1.01}, {"atom": "O131", "bonds_angstrom": {"Zn36": 1.897, "In13": 2.049, "In21": 2.105}, "bond_angles_degrees": [107.1, 114.6, 133.1], "iao_charge": -1.0, "iao_charge_in_the_clean_stack": -0.94}, {"atom": "In13", "bonds_angstrom": {"O131": 2.049, "O98": 2.106, "O271": 2.157, "O92": 2.177, "O76": 2.197}, "iao_charge": 1.04, "iao_charge_in_the_clean_stack": 1.06}, {"atom": "O86", "bonds_angstrom": {"C274": 1.252, "Zn36": 2.163, "In16": 2.351}, "bond_angles_degrees": [86.8, 121.2, 122.3], "iao_charge": -0.56, "iao_charge_in_the_clean_stack": -1.11}, {"atom": "O112", "bonds_angstrom": {"C274": 1.224, "Zn46": 2.259}, "bond_angles_degrees": [127.1], "iao_charge": -0.54, "iao_charge_in_the_clean_stack": -1.27}, {"atom": "In19", "bonds_angstrom": {"O69": 2.146, "O97": 2.153, "O113": 2.185, "O212": 2.204, "O120": 2.261}, "iao_charge": 1.19, "iao_charge_in_the_clean_stack": 1.16}, {"atom": "O271", "bonds_angstrom": {"Zn30": 2.077, "In16": 2.144, "In13": 2.157}, "bond_angles_degrees": [94.1, 107.2, 127.7], "iao_charge": -0.97, "iao_charge_in_the_clean_stack": -0.96}], "new_bonds_angstrom": {"In13–O92": 2.18, "Zn30–O271": 2.08, "Zn39–O107": 2.22, "Zn40–O136": 2.05, "Zn47–O139": 2.01, "Zn51–O91": 2.1, "Zn51–O106": 1.98, "Zn54–O138": 2.04, "Zn57–O253": 1.92, "O86–C274": 1.25, "O112–C274": 1.22}, "broken_bonds_angstrom": {"Ga11–O131": 3.03, "In13–O86": 3.27, "In13–O112": 2.83, "In19–O271": 2.69, "In20–O139": 2.92, "Zn32–O271": 2.75, "Zn39–O89": 2.81, "Zn40–O253": 2.84, "Zn42–O92": 2.78, "Zn47–O108": 2.74, "Zn51–O86": 2.89, "Zn51–O112": 3.5, "Zn54–O106": 2.88, "Zn57–O119": 3.45, "Zn64–O112": 2.36}, "largest_move_of_a_host_atom_angstrom": {"within 5 Å": 1.86, "beyond": 1.34}, "hirshfeld_spins": {"C274": 0.52, "O112": 0.16, "O86": 0.14}, "hyperfine_couplings_MHz": [{"atom": "C274", "isotope": "C-13", "isotropic": 544.3, "principal_values": [489.4, 498.2, 645.4]}, {"atom": "O86", "isotope": "O-17", "isotropic": -80.3, "principal_values": [-131.6, -57.9, -51.6]}, {"atom": "O112", "isotope": "O-17", "isotropic": -55.0, "principal_values": [-115.0, -28.8, -21.3]}, {"atom": "O119", "isotope": "O-17", "isotropic": -17.9, "principal_values": [-30.1, -11.9, -11.6]}], "localised_orbitals": [{"eV": -0.15, "spin": "up", "filling": 1.0, "share_on_the_near_atoms": 0.86, "largest_shares": {"C274": 0.38, "O112": 0.17, "O86": 0.14, "O119": 0.08}}, {"eV": 3.15, "spin": "down", "filling": 0.0, "share_on_the_near_atoms": 0.66, "largest_shares": {"C274": 0.33, "O112": 0.1, "O86": 0.08}}, {"eV": 4.78, "spin": "up", "filling": 0.0, "share_on_the_near_atoms": 0.58, "largest_shares": {"C274": 0.26, "O112": 0.09, "O86": 0.09}}], "included_correction_for_periodic_images_eV": 0.46, "near_atoms_angstrom": {"O271": [0.11, -0.01, -1.05], "Zn30": [-0.48, -1.77, -0.11], "O76": [0.74, -1.07, 1.39], "In13": [1.99, 0.1, 0.01], "In16": [-1.54, 1.35, -0.94], "C274": [0.15, 1.72, 1.73], "O86": [-0.25, 2.37, 0.74], "O112": [1.27, 1.66, 2.24], "Zn49": [-0.47, -1.19, 2.95], "O97": [-0.04, 2.34, -2.25], "O72": [-0.53, -2.57, -1.94], "O71": [-2.9, 1.19, 0.99], "O92": [2.62, -1.9, -0.6], "O131": [2.6, 1.89, -0.78], "Zn36": [1.08, 3.02, -0.83], "O83": [-2.75, -0.04, -1.92], "Zn32": [1.34, -2.18, -2.22], "Ga7": [-1.81, -1.46, -2.68], "In19": [0.77, 0.81, -3.52], "O98": [3.5, -0.12, 1.46], "Zn46": [2.33, -0.18, 3.01], "O212": [-0.89, -0.55, -4.01], "O69": [1.93, -1.0, -3.61], "O85": [1.55, 4.7, -0.07], "O120": [2.86, 1.65, -3.71], "Zn51": [-1.06, 4.21, 2.82], "In21": [4.14, 2.42, -2.11], "Ga11": [3.32, 4.64, 0.26], "O113": [0.71, 1.56, -5.57], "O200": [3.95, -4.59, 0.08], "O108": [4.85, 3.77, -0.42], "O90": [3.81, 4.66, 2.09]}}, "higher_forms_without_the_electronic_search": {"r²SCAN": [{"eV_higher": 0.04, "net_spin_moment_mu_B": 1, "new_bonds_angstrom": {"In13–O92": 2.19, "In13–C274": 2.46, "In14–O81": 2.48, "Zn30–O271": 2.14, "Zn40–O136": 2.13, "Zn51–O106": 1.96, "Zn57–O253": 2.01, "O86–C274": 1.26, "O112–C274": 1.22}, "broken_bonds_angstrom": {"Ga11–O131": 3.08, "In13–O86": 3.22, "In13–O112": 3.09, "In16–O86": 2.53, "In20–O139": 2.7, "Zn32–O271": 2.69, "Zn33–O85": 2.62, "Zn36–O86": 2.42, "Zn42–O92": 2.78, "Zn43–O89": 2.7, "Zn51–O112": 2.97, "Zn54–O106": 2.66, "Zn57–O119": 3.05, "Zn64–O112": 2.46}}, {"eV_higher": 0.33, "net_spin_moment_mu_B": 1, "new_bonds_angstrom": {"Zn40–O136": 2.0, "Zn43–O223": 2.07, "Zn43–O235": 2.21, "Zn50–O117": 2.22, "Zn51–C274": 2.12, "Zn54–O138": 2.0, "Zn65–O98": 2.07, "O86–C274": 1.24, "O106–C274": 1.24}, "broken_bonds_angstrom": {"Ga11–O131": 2.8, "In13–O86": 2.96, "Zn32–O271": 2.51, "Zn40–O106": 3.11, "Zn43–O89": 3.67, "Zn43–O117": 3.0, "Zn50–O99": 2.32, "Zn51–O86": 2.74, "Zn54–O106": 3.16, "Zn65–O136": 3.45}}, {"eV_higher": 0.57, "net_spin_moment_mu_B": 1, "new_bonds_angstrom": {"Ga7–O130": 1.98, "In13–O92": 2.48, "In14–O81": 2.5, "Zn29–O241": 1.92, "Zn30–O271": 1.99, "Zn39–O139": 2.26, "Zn40–O136": 1.98, "Zn43–O223": 2.11, "Zn43–O235": 2.16, "Zn51–C274": 2.33, "O71–C274": 1.41, "O86–C274": 1.3, "O106–C274": 1.35, "O127–Al178": 2.08}, "broken_bonds_angstrom": {"Ga11–O131": 3.14, "In12–O108": 2.81, "In13–O86": 3.06, "In20–O139": 2.67, "Zn29–O130": 2.55, "Zn30–O136": 2.92, "Zn33–O85": 2.96, "Zn39–O241": 3.56, "Zn40–O106": 3.73, "Zn42–O92": 2.83, "Zn43–O89": 3.59, "Zn43–O117": 2.94, "Zn51–O86": 2.83, "Zn54–O106": 3.09, "Zn56–O71": 2.52, "Zn64–O112": 2.34}}, {"eV_higher": 0.69, "net_spin_moment_mu_B": 1, "new_bonds_angstrom": {"Ga7–O130": 1.9, "In13–O92": 2.4, "In14–O81": 2.47, "In16–O212": 2.24, "In16–C274": 2.53, "In19–O131": 2.38, "In20–O113": 2.24, "Zn29–O241": 1.92, "Zn30–O271": 2.12, "Zn39–O139": 2.24, "Zn43–O223": 2.03, "Zn43–O235": 2.14, "Zn50–O117": 2.05, "Zn58–O212": 2.24, "O71–C274": 1.39, "O86–C274": 1.29, "O99–C274": 1.36, "O127–Al178": 2.04}, "broken_bonds_angstrom": {"Ga7–O212": 2.83, "Ga11–O131": 3.59, "In12–O108": 2.88, "In13–O86": 3.51, "In16–O86": 2.99, "In16–O99": 2.9, "In19–O113": 2.7, "In20–O139": 2.98, "Zn29–O130": 2.69, "Zn33–O85": 2.84, "Zn39–O241": 3.58, "Zn42–O92": 2.7, "Zn43–O89": 3.66, "Zn43–O117": 3.05, "Zn47–O108": 2.55, "Zn50–O99": 3.46, "Zn58–O235": 2.53, "Zn64–O112": 2.32}}]}}, {"charge": "+2", "formation_energy_eV": {"HSE06": -2.24, "HISS": -3.41, "r²SCAN": -0.22}, "in_HSE06": {"net_spin_moment_mu_B": 0, "atoms": [{"atom": "C274", "bonds_angstrom": {"O76": 1.273, "O271": 1.289, "In16": 2.267}, "bond_angles_degrees": [108.8, 117.5, 132.5], "iao_charge": 0.28}, {"atom": "In13", "bonds_angstrom": {"O98": 1.971, "O131": 1.997, "O112": 2.073, "O271": 2.122}, "bond_angles_degrees": [89.6, 95.5, 102.7, 105.9, 114.5, 142.5], "iao_charge": 1.07, "iao_charge_in_the_clean_stack": 1.06}, {"atom": "O76", "bonds_angstrom": {"C274": 1.273, "Zn49": 2.125, "Zn30": 2.186}, "bond_angles_degrees": [93.2, 95.7, 151.3], "iao_charge": -0.68, "iao_charge_in_the_clean_stack": -1.26}, {"atom": "O86", "bonds_angstrom": {"Zn51": 1.932, "Zn36": 1.935, "In16": 2.111, "Zn35": 2.297}, "bond_angles_degrees": [97.2, 98.2, 100.3, 108.5, 123.3, 124.4], "iao_charge": -1.24, "iao_charge_in_the_clean_stack": -1.11}, {"atom": "In16", "bonds_angstrom": {"O86": 2.111, "O83": 2.141, "O99": 2.157, "C274": 2.267, "O71": 2.352, "O97": 2.376}, "iao_charge": 1.01, "iao_charge_in_the_clean_stack": 1.14}, {"atom": "O271", "bonds_angstrom": {"C274": 1.289, "In13": 2.122}, "bond_angles_degrees": [110.9], "iao_charge": -0.56, "iao_charge_in_the_clean_stack": -0.96}, {"atom": "In19", "bonds_angstrom": {"O97": 2.087, "O113": 2.115, "O69": 2.146, "O120": 2.188, "O212": 2.213}, "iao_charge": 1.19, "iao_charge_in_the_clean_stack": 1.16}, {"atom": "Zn32", "bonds_angstrom": {"O72": 1.949, "O69": 1.955, "O260": 2.036, "O92": 2.057}, "bond_angles_degrees": [80.3, 104.6, 105.4, 107.5, 120.2, 130.5], "iao_charge": 1.51, "iao_charge_in_the_clean_stack": 1.5}], "new_bonds_angstrom": {"In14–O249": 2.45, "In16–C274": 2.27, "Zn35–O86": 2.3, "O76–C274": 1.27, "O271–C274": 1.29}, "broken_bonds_angstrom": {"In13–O76": 3.12, "In13–O86": 3.79, "In16–O271": 2.95, "In19–O271": 3.05, "Zn32–O271": 2.52, "Zn39–O89": 2.71, "Zn65–O76": 3.2}, "largest_move_of_a_host_atom_angstrom": {"within 5 Å": 1.01, "beyond": 0.37}, "localised_orbitals": [{"eV": 4.37, "spin": "both", "filling": 0.0, "share_on_the_near_atoms": 0.6, "largest_shares": {"C274": 0.27, "O76": 0.09, "O271": 0.07, "In13": 0.05}}], "included_correction_for_periodic_images_eV": 0.31, "near_atoms_angstrom": {"C274": [0.0, 0.0, 0.0], "O76": [0.06, -0.71, 1.05], "O271": [1.09, 0.18, -0.67], "In16": [-1.59, 1.4, -0.81], "Zn30": [-0.72, -2.49, 0.05], "O72": [-0.35, -2.15, -1.78], "In13": [2.59, 1.05, 0.56], "O86": [-0.67, 2.95, 0.3], "Zn32": [1.59, -1.98, -1.86], "O112": [1.52, 1.67, 2.22], "O97": [0.07, 2.2, -2.32], "Zn49": [-0.64, -1.24, 2.99], "O83": [-2.76, 0.01, -1.93], "Zn36": [0.89, 3.2, -0.81], "O71": [-3.08, 1.13, 0.99], "Ga7": [-1.77, -1.38, -2.66], "Zn51": [-0.1, 2.75, 2.13], "O92": [3.0, -2.03, -0.36], "In19": [0.87, 0.8, -3.64], "O131": [2.84, 2.68, -0.57], "O98": [3.57, -0.23, 1.69], "O212": [-0.86, -0.52, -4.03], "O69": [1.96, -1.04, -3.53], "O99": [-2.98, 2.99, -1.25], "O120": [2.93, 1.53, -3.68], "O260": [2.26, -3.9, -2.08], "Zn35": [-1.99, 4.67, -0.47], "O113": [0.69, 1.52, -5.62]}}, "change of HSE06's formation energy in a cell of twice the area, eV": 0.08, "higher_forms_without_the_electronic_search": {"HSE06": [{"eV_higher": 0.11, "net_spin_moment_mu_B": 0, "new_bonds_angstrom": {"In13–O92": 2.22, "In13–C274": 2.21, "Zn30–O271": 2.28, "Zn40–O136": 2.16, "Zn51–O106": 2.03, "Zn54–O138": 2.07, "Zn57–O253": 2.16, "O86–C274": 1.32, "O112–C274": 1.25}, "broken_bonds_angstrom": {"Ga11–O131": 3.26, "In13–O86": 3.11, "In13–O112": 3.05, "In20–O139": 2.67, "Zn32–O271": 2.52, "Zn33–O85": 2.76, "Zn36–O86": 2.31, "Zn42–O92": 2.75, "Zn43–O89": 2.7, "Zn51–O112": 2.55, "Zn54–O106": 2.58, "Zn57–O119": 2.53, "Zn64–O112": 2.53}}], "r²SCAN": [{"eV_higher": 0.07, "net_spin_moment_mu_B": 0, "new_bonds_angstrom": {"Zn40–O136": 1.99, "Zn43–O223": 2.1, "Zn43–O235": 2.21, "Zn50–O117": 2.3, "Zn51–C274": 1.96, "Zn54–O138": 2.02, "Zn65–O98": 2.07, "O86–C274": 1.28, "O106–C274": 1.29}, "broken_bonds_angstrom": {"Ga11–O131": 2.88, "In13–O86": 3.48, "Zn32–O271": 2.61, "Zn40–O106": 2.97, "Zn43–O89": 3.62, "Zn43–O117": 2.97, "Zn51–O86": 2.85, "Zn54–O106": 3.21, "Zn65–O136": 3.41}}, {"eV_higher": 0.29, "net_spin_moment_mu_B": 0, "new_bonds_angstrom": {"In13–O92": 2.24, "Zn23–O197": 2.2, "Zn30–O271": 2.16, "Zn39–O107": 2.27, "Zn46–O76": 2.18, "Zn46–O138": 2.08, "Zn51–O106": 1.96, "Zn54–O111": 1.94, "Zn64–C274": 2.06, "O86–C274": 1.36, "O112–C274": 1.23}, "broken_bonds_angstrom": {"Ga11–O131": 3.49, "In13–O86": 3.1, "In16–O86": 3.04, "In19–O271": 2.9, "In20–O139": 2.9, "Zn23–O111": 2.89, "Zn23–O138": 3.04, "Zn32–O271": 2.82, "Zn33–O72": 2.69, "Zn39–O89": 2.87, "Zn41–O208": 2.66, "Zn42–O92": 2.73, "Zn46–O112": 2.48, "Zn47–O108": 2.65, "Zn51–O112": 3.57, "Zn54–O85": 3.93, "Zn54–O106": 3.11, "Zn55–O90": 2.72, "Zn64–O112": 2.81}}, {"eV_higher": 0.69, "net_spin_moment_mu_B": 0, "new_bonds_angstrom": {"Ga2–C274": 2.0, "Zn30–O271": 2.18, "Zn36–O139": 2.11, "Zn40–O136": 2.18, "Zn43–O235": 2.2, "O71–C274": 1.29, "O86–C274": 1.27}, "broken_bonds_angstrom": {"Ga2–O71": 2.83, "Ga11–O131": 3.09, "In12–O108": 2.9, "In13–O86": 3.38, "Zn32–O271": 2.59, "Zn33–O85": 2.78, "Zn36–O86": 3.68, "Zn42–O92": 2.59, "Zn43–O89": 2.94}}, {"eV_higher": 1.07, "net_spin_moment_mu_B": 0, "new_bonds_angstrom": {"In16–C274": 2.15, "Zn36–O139": 2.13, "Zn40–O136": 2.21, "Zn43–O235": 2.21, "O71–C274": 1.35, "O86–C274": 1.23}, "broken_bonds_angstrom": {"Ga11–O131": 2.98, "In12–O108": 2.88, "In13–O86": 3.36, "In16–O86": 2.86, "Zn33–O85": 2.7, "Zn36–O86": 3.58, "Zn42–O92": 2.55, "Zn43–O89": 2.91}}, {"eV_higher": 1.82, "net_spin_moment_mu_B": 0, "new_bonds_angstrom": {"In16–C274": 2.36, "Zn36–O139": 2.09, "Zn43–O235": 2.29, "O86–C274": 1.13}, "broken_bonds_angstrom": {"Ga11–O131": 3.01, "In13–O86": 3.7, "In16–O86": 3.12, "Zn36–O86": 2.97, "Zn43–O89": 2.73, "Zn51–O86": 2.68, "Zn54–O85": 3.21}}]}}], "agreement_of_the_functionals": {"formation_energies_of_one_sign": "3 of 3"}, "run_times": ["r²SCAN relaxation in our DFT code (273 atoms): 41 s on 16 vCPUs (AMD EPYC).", "search of the defect's forms with the learned potential PET-MAD, 2 runs (274 atoms): 621 to 1,445 s each on 16 vCPUs (Intel Xeon).", "r²SCAN single point with a search for lower states in our DFT code (273 atoms): 156 s on 16 vCPUs (AMD EPYC).", "r²SCAN rough single points on the proposed forms in our DFT code, 8 runs (274 atoms): 131 to 259 s each on 16 vCPUs (AMD EPYC, AMD EPYC 9755, Intel Xeon).", "r²SCAN relaxation in our DFT code, 30 runs (273 to 274 atoms): 13 to 45 s each on one H100.", "relaxations with a learned potential, and not DFT, 6 runs (274 atoms): 6 to 27 s each on one shared H100.", "r²SCAN single point with a search for lower states in our DFT code, 6 runs (274 atoms): 12 to 17 s each on one H100.", "HSE06 relaxation in our DFT code (273 atoms): 400 s on 16 vCPUs (AMD EPYC).", "HSE06 single point with a search for lower states in our DFT code (273 atoms): 607 s on 32 vCPUs (AMD EPYC).", "HSE06 relaxation in our DFT code, 9 runs (274 to 547 atoms): 18 to 139 s each on one H100.", "HSE06 single point with a search for lower states in our DFT code, 3 runs (274 atoms): 38 to 47 s each on one H100.", "HISS single point with a search for lower states in our DFT code, 3 runs (274 atoms): 52 to 56 s each on one H100.", "HISS single point with a search for lower states in our DFT code (273 atoms): 625 s on 32 vCPUs (AMD EPYC).", "TASK single point with a search for lower states in our DFT code, 3 runs (274 atoms): 13 to 21 s each on one H100.", "TASK single point with a search for lower states in our DFT code (273 atoms): 135 s on 16 vCPUs (AMD EPYC).", "HSE06 relaxation in our DFT code (546 atoms): 30 s on one H200."]}